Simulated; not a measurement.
{"formula": "Mn2Sn", "space_group": "P6_3/mmc", "property": "relaxed structure and formation energy", "method": {"name": "r²SCAN", "program": "dft", "known_error": "On magnetic metals in our tests, it missed measured formation enthalpies by 0.08 eV per atom and volumes by 2% on average. Its competing phases and elements may have used any of our builds. Put on one zero, their energies agreed within 0.13 meV per atom in nine of ten, but about one magnetic run in fifty ended in another state."}, "notes": ["A learned potential took the relaxation's first steps, and DFT finished it. No distortion of lower symmetry was looked for, except any that an order of spins or orbitals brings, so the crystal may be unstable against one.", "The values with spin–orbit coupling rest on a further run, with no atom moved and the spins started along c. All the others leave it out.", "The hull is built from a list of measured and predicted phases of these elements, in the same method. Most of those were relaxed by a learned potential and then loosely by DFT, which in a few left the potential's cell as it was.", "In our tests the cohesive energies of 22 transition metals missed by 0.4 eV per atom on average, and a compound carries its elements' errors in proportion.", "The states at the Fermi level are averaged over about 0.1 eV.", "A label such as Mn1 counts that element's sites, in the structure's order.", "Our list of phases has no other structure of this formula, so none was compared.", "r²SCAN puts grey tin, the reference for Sn, about 0.1 eV per atom too far below white tin, the metal (against the real difference in Mehl et al., arXiv:2010.07168). So a metal's formation energy can be about 0.1 eV too high for each Sn atom, as our fit to measured intermetallics also finds, with a wide scatter. That changes its energy above the hull only where elemental Sn is a competing phase.", "r²SCAN can give a metal moments that are too large, or that the real one lacks, and can choose the wrong order.", "r²SCAN's large moments on Mn made several metals' volumes over 5% too large in our tests."], "caution": "Some of these results are doubtful; see the notes after them.", "values": {"formation_energy_eV_per_atom": -0.014, "energy_above_hull_meV_per_atom": 45, "cohesive_energy_eV_per_atom": 3.25, "band_gap_eV": 0.0, "states_at_fermi_level_per_eV_per_atom": 0.51, "unenhanced_sommerfeld_coefficient_mJ_per_K2_per_mol_of_atoms": 1.19, "density_g_per_cm3": 7.13, "volume_Å3_per_atom": 17.75, "magnetic_order": "antiferromagnetic", "kind_of_order_is_decided_in_this_method": true, "net_moment_μB_per_formula_unit": 0.0, "formation_energy_with_spin_orbit_eV_per_atom": -0.013, "band_gap_with_spin_orbit_eV": 0.0, "states_at_fermi_level_with_spin_orbit_per_eV_per_atom": 0.51, "dimensions_of_bonding": 3, "is_polar": false, "nearest_neighbours_Å": {"Mn–Sn": 2.7, "Mn–Mn": 2.81}, "neighbours": {"Mn1": "8 Mn (2 at 2.81 and 6 at 3.04 Å) and 6 Sn at 3.04 Å", "Mn2": "5 Sn (3 at 2.70 and 2 at 2.81 Å) and 6 Mn at 3.04 Å", "Sn": "11 Mn (3 at 2.70, 2 at 2.81 and 6 at 3.04 Å)"}, "shortest_distances_of_other_pairs_Å": {"Sn–Sn": 3.9}, "lowest_mixture_of_other_formulas": [{"formula": "Mn3Sn2", "space_group": "Pnma", "share_of_atoms": 0.556, "formation_energy_eV_per_atom": -0.062, "structure_is_from": "the Materials Project"}, {"formula": "Mn3Sn", "space_group": "Pm-3m", "share_of_atoms": 0.444, "formation_energy_eV_per_atom": -0.056, "structure_is_by_analogy": true}], "energy_above_that_mixture_meV_per_atom": 45}, "measured": ["Measured: saturation moment per atom 0.9 μB.", "Measured: volume 15.23 Å³/atom (diffraction).", "Measured: volume 15.48 Å³/atom (diffraction)."], "structure": {"cell": {"a": 4.675, "c": 5.625}, "sites": [["Mn", "2a", 0, 0, 0], ["Mn", "2c", "1/3", "2/3", 0.25], ["Sn", "2d", "1/3", "2/3", 0.75]], "relaxed_in": "r²SCAN", "before_relaxation": {"source": "a calculated one from the Alexandria database", "space_group": "P6_3/mmc", "cell": {"a": 4.505, "c": 5.5}, "sites": [["Mn", "2a", 0, 0, 0], ["Mn", "2c", "1/3", "2/3", 0.25], ["Sn", "2d", "1/3", "2/3", 0.75]]}}, "notes_on_the_results": {"notes": ["The formation energy is relative to antiferromagnetic δ-Mn (lower in r²SCAN than its usual form) and grey Sn.", "The Mn₃Sn in the mixture lies 17 meV per atom below a measured form, which is in space group P6_3/mmc (COD 1522909).", "The relaxed crystal is itself among the listed phases, one from the Materials Project, and the Materials Project or the COD lists a sample in its space group.", "In its magnetic order, a distortion shifts atoms by up to 0.02 Å, which is averaged out in the structure that is given."]}, "run_times": {"relaxation_and_ground_state": ["The learned potential PET-OMat, first guess at the structure, which DFT may not use (6 atoms): 9 s on 4 vCPUs (AMD EPYC).", "r²SCAN single point, 9 runs (6 atoms, spin-polarised): from 8 s to 20 s (both of those: 567 k-points, light settings) on 4 vCPUs (Intel Xeon), summing to 1.7 min.", "r²SCAN single point, 6 runs (12 atoms, spin-polarised): from 6 s (324 k-points, light settings) to 20 s (350 k-points, light settings) on 16 vCPUs, summing to 61 s.", "r²SCAN relaxation, 4 runs (spin-polarised): from 8 s (6 atoms, 567 k-points, 6 steps) to 28 s (12 atoms, 180 k-points, 8 steps) on 16 vCPUs, summing to 57 s.", "r²SCAN single point with band energies (12 atoms, 420 k-points, bands at 205 k-points, spin-polarised): 23 s on 16 vCPUs (Intel Xeon).", "r²SCAN single point with density of states (12 atoms, 90 k-points, 720-point k-mesh for the density of states, spin-polarised): 10 s on 16 vCPUs (Intel Xeon).", "r²SCAN+SOC single point with density of states (12 atoms, 90 k-points, 720-point k-mesh for the density of states): 61 s on 16 vCPUs (Intel Xeon).", "Together these used 64 vCPU-minutes."]}}